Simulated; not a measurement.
{"formula": "CsBe2VCl8", "space_group": "R-3", "property": "effective masses", "method": {"name": "r²SCAN+U+rVV10 without spin–orbit coupling or phonons, as the bare bands' conductivity masses, averaged over each edge's carriers at 300 K", "program": "The DFT code and BoltzTraP2 26.3.1"}, "notes": ["A carrier's mass is the harmonic mean over directions.", "The distance to the next band is the least at one k-point, among the states within 0.1 eV of the edge.", "A density-of-states mass is that of one band with both spins which would hold as many carriers.", "The moments are held in their order, which a real crystal may have lost at 300 K. Another order, even of nearly the same energy, can halve or double a heavy mass.", "These masses can depend strongly on the U, and with the same U two codes differed by a quarter in one of our tests. Real carriers in such a crystal may hop as small polarons, which are left out.", "Coordinates of k are in the reciprocal axes of the conventional cell.", "The remaining notes are on the crystal's structure and ground state.", "In our tests on five chlorides and bromides, the gap in r²SCAN with a U was up to 1.5 eV too narrow.", "r²SCAN+U+rVV10 can choose the wrong magnetic order, or give one to a crystal that really has none."], "caution": "Some of these results are doubtful; see the notes after them.", "structure": {"cell": {"a": 5.988, "c": 26.972}, "sites": [["Cs", "3a", 0, 0, 0], ["Be", "6c", 0, 0, 0.2426], ["V", "3b", 0, 0, 0.5], ["Cl", "6c", 0, 0, 0.3145], ["Cl", "18f", 0.0004, 0.3464, 0.1153]], "relaxed_in": "r²SCAN+U+rVV10 (U = 1 eV on V)", "starting_structure": "a calculated one from the Alexandria database"}, "values": {"electron_mass_mₑ": 10, "electron_masses_by_direction_mₑ": {"in the ab plane": 7.7, "along c": 34}, "electron_density_of_states_mass_mₑ": 3.7, "effective_density_of_conduction_states_at_300_K_per_cm3": 1.8e+20, "conduction_bottom_at": "Γ", "distance_to_the_next_conduction_band_of_its_spin_eV": 1.47, "distance_to_the_conduction_bottom_of_the_other_spin_eV": 1.29, "hole_mass_mₑ": 4.0, "hole_masses_by_direction_mₑ": {"in the ab plane": 2.9, "along c": 18}, "hole_density_of_states_mass_mₑ": 5.7, "effective_density_of_valence_states_at_300_K_per_cm3": 3.4e+20, "valence_top_at": "zone-boundary point k = (0, 0.5, 1)", "distance_to_the_next_valence_band_of_its_spin_eV": 0.0, "distance_to_the_valence_top_of_the_other_spin_eV": 0.19}, "ground_state": {"method": "r²SCAN+U+rVV10", "program": "dft", "energy_above_hull_meV_per_atom": 39, "magnetic_order": "ferromagnetic", "kind_of_order_is_decided_in_this_method": false}, "notes_on_the_results": {"notes": ["HSE06 puts the valence top at zone-boundary point k = (0, 0, 1.5), so the holes' masses may differ from these.", "The gap of these bands, 1.40 eV, is well under HSE06's, 2.74, but HSE06 can overstate the gaps of such compounds, so either may be the nearer.", "The remaining notes are on the crystal's structure and ground state.", "The crystal's relaxation moved far from the starting structure.", "The magnetic order is undecided, since the lowest states are too close to rank with confidence."], "on_the_method": {"known_error": "We have no test on magnets or on bands as narrow as its electrons' and holes', whose masses depend strongly on the functional and the U, and whose real carriers often hop as small polarons."}}, "run_times": {"this_property": ["r²SCAN+U+rVV10 single point with band energies, 5 runs (12 atoms, 196 k-points, spin-polarised): from 7 s (bands at 35 k-points) to 34 s (bands at 320 k-points) on 16 vCPUs, summing to 1.8 min.", "BoltzTraP2, band interpolation and Boltzmann transport (12 atoms, 7 bands, 541 irreducible k-points): 7 s on 4 vCPUs (Intel Xeon).", "Together these used 29 vCPU-minutes."]}}